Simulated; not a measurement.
{"formula": "CrCoPt2", "space_group": "P4/mmm", "property": "magnetocrystalline anisotropy and orbital moments", "method": {"name": "r²SCAN with spin–orbit coupling, in the projected form, by second variation, summed by tetrahedra", "program": "dft", "known_error": "On 20 ferromagnetic metals in our tests, given their measured structures and orders, it had the measured easy direction for 16 and the anisotropy constant within a factor of two for 10, but another order can reverse its sign. r²SCAN has no unique form for spins that can tilt. On 60 random magnets with small cells, in the DFT code but with smearing, older PAW data and coarser k-meshes, the spin–orbit part in its multicollinear form, which we trust less, differed from the projected form's by a median of 21%, and had the other sign for 6. In the projected form, second variation came within 10% of self-consistent runs for 56 of the 58 of those that had both."}, "notes": ["In the calculated order, spins are opposed in all of the Co–Cr pairs at 2.74 Å and in none of the Co–Co pairs at 3.71 Å. The real crystal's pattern can be another.", "The anisotropy is for 0 K, and includes the dipolar energy. We haven't tested the orbital moments against measurements.", "The remaining notes are on the crystal's structure and ground state.", "r²SCAN can give a metal moments that are too large, or that the real one lacks, and can choose the wrong order."], "caution": "Some of these results are doubtful; see the notes after them.", "values": {"anisotropy_constant_MJ_per_m3": 0.27, "anisotropy_energy_meV_per_magnetic_atom": 0.047, "easy_axis": "c", "direction_is_clear_of_the_k_point_error": false, "spin_magnetisation_T": 0.24, "orbital_moments_μB": {"spins along c": {"Cr": 0.064, "Co": 0.121, "Pt": 0.064}, "spins along a": {"Cr": 0.049, "Co": 0.066, "Pt": 0.063}}}, "structure": {"cell": {"a": 3.879, "c": 3.706}, "sites": [["Cr", "1a", 0, 0, 0], ["Co", "1c", 0.5, 0.5, 0], ["Pt", "2e", 0, 0.5, 0.5]], "relaxed_in": "r²SCAN", "starting_structure": "a calculated one from the Materials Project"}, "ground_state": {"method": "r²SCAN", "program": "dft", "energy_above_hull_meV_per_atom": null, "magnetic_order": "ferrimagnetic"}, "notes_on_the_results": {"notes": ["Spin–orbit coupling is added to the collinear state by second variation. In r²SCAN the spin moments within atomic spheres are Cr 3.16, Co −2.04, Pt −0.14 μB. The magnetic atoms are taken to be those of Cr and Co.", "The easy axis comes out as c. Spins at right angles to it, along a, cost 0.047 meV per magnetic atom more, so K = 0.272 MJ/m³, to within about 0.174 from the k-points and how they are summed. K is too near its error, so which direction is easier isn't settled.", "In meV per magnetic atom, the energy along a less that along c is made of −0.019 from spin–orbit coupling in second variation with smearing, +0.026 from removing the smearing and +0.041 from the dipolar fields between the atoms (without a sample's shape). Half the change in each element's spin–orbit energy is Cr −0.092, Co +0.267, Pt −0.268. That splits what two elements cause together equally between them, and would add up to the first part if second order were exact. Here the shares add up to −0.092, which is far from it, so they are at best a rough guide to which element causes the anisotropy.", "Orbital moments are means over a site's atoms, projected on orthogonalised (Löwdin) atomic orbitals, in second variation, and positive where parallel to the atom's spin.", "The anisotropy field 2|K|/M would be 2.89 T and the hardness 2.47, but no field, magnetic hardness or energy product is given as a value, since K's sign isn't settled.", "The elements' parts nearly cancel, so second variation may be far off a self-consistent result.", "The dipolar part is summed over the spin density of the run without spin–orbit coupling. It leaves out each atom's field on itself, taking an atom to be all the points that lie nearest to it. With touching spheres as the atoms, it would be +0.040 meV per magnetic atom, in place of +0.041.", "In its projected form, r²SCAN sees the spin density only along the direction that is being tested, so a tilt of the spins away from that direction has no exchange field.", "By the DFT code's own check, second variation's spin–orbit part may be off even in sign, through terms of higher order in the coupling or too coarse a k-mesh.", "The finest k-mesh has 18,522 points. The directions' energies are summed on it by tetrahedra, which have no smearing but converge more slowly with the k-mesh. The density, the spin and orbital moments and the elements' shares have a Gaussian smearing of 0.1 eV. The PAW data and the cutoff, of 627 eV, are the defaults of the DFT code.", "The remaining notes are on the crystal's structure and ground state.", "The energy above the hull isn't given."]}, "run_times": {"this_property": ["r²SCAN single point (4 atoms, 686 k-points, spin-polarised): 13 s on 4 vCPUs (Intel Xeon).", "NumPy and SciPy, dipolar sum over the spin density: 1 s on 4 vCPUs (Intel Xeon).", "r²SCAN single point with force-theorem magnetic anisotropy, continued from the converged state, 2 runs (4 atoms, 686 k-points, spin-polarised): 75 s (5,488-point k-mesh for the non-self-consistent bands) and 2.7 min (18,522-point k-mesh for the non-self-consistent bands) on 4 vCPUs (Intel Xeon).", "Together these used 17 vCPU-minutes."]}}